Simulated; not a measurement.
{"formula": "Sc6IrPd5", "space_group": "Cmmm", "property": "relaxed structure and formation energy", "method": {"name": "r²SCAN", "program": "dft", "known_error": "On alloys and other crystals with few anions or none in our tests, it missed measured formation enthalpies by 0.05 eV per atom and volumes by 1.5% on average. Its competing phases and elements may have used any of our builds. Put on one zero, their energies agreed within 0.13 meV per atom in nine of ten, but about one magnetic run in fifty ended in another state."}, "notes": ["A learned potential took the relaxation's first steps, and DFT finished it. No distortion of lower symmetry was looked for, except any that an order of spins or orbitals brings, so the crystal may be unstable against one.", "The values with spin–orbit coupling rest on a further run, with no atom moved. All the others leave it out.", "The hull is built from a list of measured and predicted phases of these elements, in the same method. Most of those were relaxed by a learned potential and then loosely by DFT, which in a few left the potential's cell as it was.", "In our tests the cohesive energies of 22 transition metals missed by 0.4 eV per atom on average, and a compound carries its elements' errors in proportion.", "The states at the Fermi level are averaged over about 0.1 eV.", "A label such as Sc1 counts that element's sites, in the structure's order.", "The formation energy is relative to hcp Sc (ferromagnetic in r²SCAN, unlike the real metal; the moments lower that metal by about 40 meV per Sc atom), fcc Ir and fcc Pd (ferromagnetic in r²SCAN, unlike the real metal; the moments lower that metal by about 10 meV per Pd atom).", "Our list of phases has no other structure of this formula, so none was compared."], "structure": {"cell": {"a": 4.638, "b": 13.912, "c": 6.561}, "sites": [["Sc", "4k", 0, 0, 0.244], ["Sc", "8n", 0, 0.3362, 0.2475], ["Ir", "2b", 0.5, 0, 0], ["Pd", "2c", 0.5, 0, 0.5], ["Pd", "4i", 0, 0.1689, 0], ["Pd", "4j", 0, 0.1672, 0.5]], "relaxed_in": "r²SCAN", "before_relaxation": {"source": "a calculated one from the Alexandria database", "space_group": "Cmmm", "cell": {"a": 4.692, "b": 14.054, "c": 6.523}, "sites": [["Sc", "4k", 0, 0, 0.2444], ["Sc", "8n", 0, 0.3366, 0.2474], ["Ir", "2b", 0.5, 0, 0], ["Pd", "2c", 0.5, 0, 0.5], ["Pd", "4i", 0, 0.1687, 0], ["Pd", "4j", 0, 0.1672, 0.5]]}}, "values": {"formation_energy_eV_per_atom": -0.952, "energy_above_hull_meV_per_atom": 0, "cohesive_energy_eV_per_atom": 5.27, "band_gap_eV": 0.0, "states_at_fermi_level_per_eV_per_atom": 0.58, "unenhanced_sommerfeld_coefficient_mJ_per_K2_per_mol_of_atoms": 1.37, "density_g_per_cm3": 7.8, "volume_Å3_per_atom": 17.64, "magnetic_order": "none", "formation_energy_with_spin_orbit_eV_per_atom": -0.947, "band_gap_with_spin_orbit_eV": 0.0, "states_at_fermi_level_with_spin_orbit_per_eV_per_atom": 0.59, "dimensions_of_bonding": 3, "is_polar": false, "nearest_neighbours_Å": {"Sc–Ir": 2.8, "Sc–Pd": 2.82}, "neighbours": {"Sc1": "2 Ir at 2.82 Å, 6 Pd (2 at 2.84, 2 at 2.86 and 2 at 2.87 Å) and 6 Sc (1 at 3.20, 4 at 3.25 and 1 at 3.36 Å)", "Sc2": "1 Ir at 2.80 Å, 7 Pd at 2.82 to 2.88 Å and 6 Sc (3 at 3.25, 1 at 3.31 and 2 at 3.34 Å)", "Ir": "8 Sc (4 at 2.80 and 4 at 2.82 Å) and 6 Pd (2 at 3.28 and 4 at 3.30 Å)", "Pd1": "8 Sc (4 at 2.82 and 4 at 2.86 Å), 2 Ir at 3.28 Å and 4 Pd at 3.29 Å", "Pd2": "8 Sc (4 at 2.83 and 4 at 2.84 Å), 4 Pd (2 at 3.24 and 2 at 3.28 Å) and 2 Ir at 3.30 Å", "Pd3": "8 Sc (4 at 2.85, 2 at 2.87 and 2 at 2.88 Å) and 6 Pd (2 at 3.27, 2 at 3.28 and 2 at 3.29 Å)"}, "lowest_mixture_of_other_formulas": [{"formula": "ScPd", "space_group": "Pm-3m", "share_of_atoms": 0.667, "formation_energy_eV_per_atom": -0.908, "structure_is_from": "the Materials Project"}, {"formula": "Sc2IrPd", "space_group": "Fm-3m", "share_of_atoms": 0.333, "formation_energy_eV_per_atom": -1.041, "structure_is_from": "the Materials Project"}], "energy_above_that_mixture_meV_per_atom": 0}, "notes_on_the_results": {"notes": ["The relaxed crystal is itself among the listed phases, one from Alexandria.", "No lower state came from starting with parallel or opposed spins."]}, "run_times": {"relaxation_and_ground_state": ["The learned potential PET-MAD, first guess at the structure, which DFT may not use (12 atoms): 15 s on 4 vCPUs (AMD EPYC).", "r²SCAN single point, 8 runs (12 atoms): from 19 s (144 k-points, light settings) to 64 s (144 k-points, spin-polarised, light settings) on 4 vCPUs (Intel Xeon), summing to 5.5 min.", "r²SCAN single point, 4 runs (12 atoms): from 7 s (432 k-points) to 26 s (144 k-points, spin-polarised, light settings) on 16 vCPUs, summing to 65 s.", "r²SCAN relaxation, 2 runs (12 atoms): 9 s (200 k-points, 8 steps) and 31 s (432 k-points, 4 steps) on 16 vCPUs.", "r²SCAN single point with band energies (12 atoms, 192 k-points, bands at 188 k-points): 18 s on 16 vCPUs (Intel Xeon).", "r²SCAN single point with density of states (12 atoms, 135 k-points, 1,080-point k-mesh for the density of states): 9 s on 16 vCPUs (AMD EPYC).", "r²SCAN+SOC single point with density of states (12 atoms, 135 k-points, 1,080-point k-mesh for the density of states): 61 s on 16 vCPUs (Intel Xeon).", "Together these used 75 vCPU-minutes."]}}